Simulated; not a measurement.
{"formula": "BaIrAl2", "space_group": "Cmcm", "property": "plasma frequency and Fermi velocity", "method": {"name": "r²SCAN", "program": "The DFT code and BoltzTraP2 26.3.1", "known_error": "In our tests on 28 metals, its plasma frequencies missed the measured ones by 13% in the median and were mostly too high, most of all in the magnets Fe and FeSn, at 1.7 and 2.6 times the measured."}, "notes": ["BoltzTraP2 interpolated the bands from 509 irreducible k-points. The sums over the Fermi surface are at 300 K, without spin–orbit coupling. The plasma frequency is Drude's, unscreened. All electrons are taken to have one mean free path λ, which isn't calculated. Correlations that make electrons heavier are left out."], "values": {"plasma_frequency_eV": 3.55, "rms_fermi_velocity_1e5_m_per_s": 5.49, "resistivity_times_mean_free_path_1e-16_ohm_m2": 23.3, "lowest_plasma_frequency_eV": 1.96, "highest_plasma_frequency_eV": 4.13, "resistivity_times_mean_free_path_along_best_axis_1e-16_ohm_m2": 17.5, "resistivity_times_mean_free_path_along_worst_axis_1e-16_ohm_m2": 61.8}, "structure": {"cell": {"a": 4.276, "b": 12.299, "c": 7.306}, "sites": [["Ba", "4c", 0, 0.043, 0.25], ["Ir", "4c", 0, 0.7827, 0.25], ["Al", "8f", 0, 0.3054, 0.0642]], "relaxed_in": "r²SCAN", "starting_structure": "a calculated one from the Alexandria database"}, "ground_state": {"method": "r²SCAN", "program": "dft", "energy_above_hull_meV_per_atom": 0, "magnetic_order": "none"}, "notes_on_the_results": {"notes": ["The plasma frequency is 4.13 eV along a, 4.10 along c and 1.96 along b, with a root mean square of 3.55. On their own k-mesh, these sums have 0.38 states per eV and atom at the Fermi level.", "The resistivity times λ is 17.5 × 10⁻¹⁶ Ω m² along c, 18.0 along a and 61.8 along b, with a harmonic mean of 23.3."]}, "run_times": {"this_property": ["r²SCAN single point with band energies (8 atoms, 240 k-points, bands at 83 k-points): 19 s on 4 vCPUs (AMD EPYC).", "r²SCAN single point with band energies, 4 runs (8 atoms, 240 k-points): from 8 s (bands at 192 k-points) to 13 s (bands at 509 k-points) on 16 vCPUs (AMD EPYC), summing to 44 s.", "BoltzTraP2, band interpolation and Boltzmann transport, 3 runs (8 atoms, 5 bands): from 5 s (83 irreducible k-points) to 8 s (509 irreducible k-points) on 4 vCPUs (AMD EPYC), summing to 19 s.", "Together these used 14 vCPU-minutes."]}}